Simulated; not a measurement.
{"formula": "Sc2InN", "space_group": "R-3m", "property": "relaxed structure and formation energy", "method": {"name": "r²SCAN", "program": "dft", "known_error": "On compounds other than oxides and halides in our tests, it missed measured formation enthalpies by 0.06 eV per atom and volumes by 1.6% on average. Its competing phases and elements may have used one too. Put on one zero, their energies agreed within 0.13 meV per atom in nine of ten, but about one magnetic run in fifty ended in another state."}, "notes": ["A learned potential took the relaxation's first steps, and DFT finished it. No distortion of lower symmetry was looked for, except any that an order of spins or orbitals brings, so the crystal may be unstable against one.", "The hull is built from a list of measured and predicted phases of these elements, in the same method. Most of those were relaxed by a learned potential and then loosely by DFT, which in a few left the potential's cell as it was.", "In our tests the cohesive energies of 22 transition metals missed by 0.4 eV per atom on average, and a compound carries its elements' errors in proportion.", "The states at the Fermi level are averaged over about 0.1 eV.", "The formation energy is relative to hcp Sc (ferromagnetic in r²SCAN, unlike the real metal; the moments lower it by about 40 meV per atom), tetragonal In and N₂ molecules.", "Our list of phases has no other structure of this formula, so none was compared."], "values": {"formation_energy_eV_per_atom": -1.329, "energy_above_hull_meV_per_atom": 44, "cohesive_energy_eV_per_atom": 5.14, "band_gap_eV": 0.0, "states_at_fermi_level_per_eV_per_atom": 0.51, "unenhanced_sommerfeld_coefficient_mJ_per_K2_per_mol_of_atoms": 1.2, "density_g_per_cm3": 5.31, "volume_Å3_per_atom": 17.12, "magnetic_order": "none", "dimensions_of_bonding": 3, "is_polar": false, "nearest_neighbours_Å": {"Sc–N": 2.24, "Sc–In": 3.13}, "neighbours": {"Sc": "3 N at 2.24 Å, 9 Sc (3 at 3.05 and 6 at 3.27 Å) and 3 In at 3.13 Å", "In": "6 Sc at 3.13 Å and 6 In at 3.27 Å [cuboctahedron]", "N": "6 Sc at 2.24 Å [NSc₆ octahedron, angles 86 to 94°]"}, "lowest_mixture_of_other_formulas": [{"formula": "Sc3InN", "space_group": "Pm-3m", "share_of_atoms": 0.417, "formation_energy_eV_per_atom": -1.271, "structure_is_from": "the Materials Project"}, {"formula": "ScN", "space_group": "Fm-3m", "share_of_atoms": 0.333, "formation_energy_eV_per_atom": -2.18, "structure_is_from": "the Materials Project"}, {"formula": "ScIn2", "space_group": "Cmmm", "share_of_atoms": 0.25, "formation_energy_eV_per_atom": -0.467, "structure_is_from": "the Materials Project"}], "energy_above_that_mixture_meV_per_atom": 44}, "structure": {"cell": {"a": 3.268, "c": 22.213}, "sites": [["Sc", "6c", 0, 0, 0.2207], ["In", "3a", 0, 0, 0], ["N", "3b", 0, 0, 0.5]], "relaxed_in": "r²SCAN", "before_relaxation": {"source": "a calculated one from the Alexandria database", "space_group": "R-3m", "cell": {"a": 3.28, "c": 22.413}, "sites": [["Sc", "6c", 0, 0, 0.2203], ["In", "3a", 0, 0, 0], ["N", "3b", 0, 0, 0.5]]}}, "notes_on_the_results": {"notes": ["No lower state came from starting with parallel or opposed spins. The first, coarse run had moments, which died in the relaxation."]}, "run_times": {"relaxation_and_ground_state": ["The learned potential PET-MAD, first guess at the structure, which DFT may not use (4 atoms): 12 s on 4 vCPUs (AMD EPYC).", "r²SCAN single point, 9 runs: from 5 s (4 atoms, 578 k-points, light settings) to 11 s (4 atoms, 578 k-points, spin-polarised, light settings) on 4 vCPUs, summing to 77 s.", "r²SCAN single point, 2 runs (8 atoms, 392 k-points, spin-polarised, light settings): 6 to 8 s each on 16 vCPUs (AMD EPYC).", "r²SCAN relaxation, 3 runs (4 atoms, 5 steps): from 7 s (722 k-points, spin-polarised) to 12 s (3,200 k-points) on 16 vCPUs (AMD EPYC), summing to 27 s.", "r²SCAN single point with band energies (4 atoms, 722 k-points, bands at 319 k-points): 19 s on 4 vCPUs (Intel Xeon).", "Together these used 18 vCPU-minutes."]}}